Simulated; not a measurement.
{"formula": "Ti3Ta3N", "space_group": "Fd-3m", "property": "relaxed structure and formation energy", "method": {"name": "r²SCAN", "program": "dft", "known_error": "On alloys and other crystals with few anions or none in our tests, it missed measured formation enthalpies by 0.05 eV per atom and volumes by 1.5% on average. Its competing phases and elements may have used any of our builds. Put on one zero, their energies agreed within 0.13 meV per atom in nine of ten, but about one magnetic run in fifty ended in another state."}, "notes": ["The values with spin–orbit coupling rest on a further run, with no atom moved. All the others leave it out.", "The hull is built from a list of measured and predicted phases of these elements, in the same method. Most of those were relaxed by a learned potential and then loosely by DFT, which in a few left the potential's cell as it was.", "In our tests the cohesive energies of 22 transition metals missed by 0.4 eV per atom on average, and a compound carries its elements' errors in proportion.", "The states at the Fermi level are averaged over about 0.1 eV.", "A label such as Ta1 counts that element's sites, in the structure's order.", "The formation energy is relative to ω-Ti (lower in r²SCAN than its usual form), bcc Ta and N₂ molecules.", "Our list of phases has no other structure of this formula, so none was compared."], "structure": {"origin_choice": 2, "cell": {"a": 12.057}, "sites": [["Ti", "48f", 0.4455, 0.125, 0.125], ["Ta", "16c", 0, 0, 0], ["Ta", "32e", 0.2135, 0.2135, 0.2135], ["N", "16d", 0.5, 0.5, 0.5]], "relaxed_in": "r²SCAN", "before_relaxation": {"source": "a guess, made by putting other elements into a known structure and scaling its cell", "space_group": "Fd-3m", "origin_choice": 2, "cell": {"a": 12.036}, "sites": [["Ti", "48f", 0.4373, 0.125, 0.125], ["Ta", "16c", 0, 0, 0], ["Ta", "32e", 0.2035, 0.2035, 0.2035], ["N", "16d", 0.5, 0.5, 0.5]]}}, "values": {"formation_energy_eV_per_atom": -0.308, "energy_above_hull_meV_per_atom": 321, "cohesive_energy_eV_per_atom": 6.41, "band_gap_eV": 0.0, "states_at_fermi_level_per_eV_per_atom": 0.95, "unenhanced_sommerfeld_coefficient_mJ_per_K2_per_mol_of_atoms": 2.25, "density_g_per_cm3": 10.62, "volume_Å3_per_atom": 15.65, "magnetic_order": "none", "formation_energy_with_spin_orbit_eV_per_atom": -0.309, "band_gap_with_spin_orbit_eV": 0.0, "states_at_fermi_level_with_spin_orbit_per_eV_per_atom": 0.93, "dimensions_of_bonding": 3, "is_polar": false, "nearest_neighbours_Å": {"Ti–N": 2.23, "Ta–Ta": 2.65}, "neighbours": {"Ti": "2 N at 2.23 Å (146° apart), 6 Ta (2 at 2.76 and 4 at 3.18 Å) and 8 Ti (4 at 3.06 and 4 at 3.24 Å)", "Ta1": "6 Ta at 2.65 Å and 6 Ti at 3.18 Å [distorted icosahedron]", "Ta2": "6 Ta (3 at 2.65 and 3 at 3.02 Å) and 6 Ti (3 at 2.76 and 3 at 3.18 Å)", "N": "6 Ti at 2.23 Å [NTi₆ octahedron, angles 87 to 93°]"}, "lowest_mixture_of_other_formulas": [{"formula": "Ti2N", "space_group": "P4_2/mnm", "share_of_atoms": 0.429, "formation_energy_eV_per_atom": -1.458, "structure_is_from": "the Materials Project"}, {"formula": "Ta", "space_group": "P-42_1m", "share_of_atoms": 0.429, "formation_energy_eV_per_atom": -0.01, "lies_below_the_elements_reference": true, "structure_is_from": "the Materials Project"}, {"formula": "Ti", "share_of_atoms": 0.143}], "energy_above_that_mixture_meV_per_atom": 321}, "notes_on_the_results": {"notes": ["DFT reaches this structure both by itself and after a learned potential has taken the relaxation's first steps. No distortion of lower symmetry was looked for, except any that an order of spins or orbitals brings, so the crystal may be unstable against one.", "No lower state came from starting with parallel or opposed spins."]}, "run_times": {"relaxation_and_ground_state": ["The learned potential PET-MAD, first guess at the structure, which DFT may not use (28 atoms): 17 s on 4 vCPUs (AMD EPYC).", "r²SCAN single point, 10 runs (28 atoms): from 14 s (4×4×4 k-mesh, light settings) to 41 s (4×4×4 k-mesh, spin-polarised, light settings) on 4 vCPUs (AMD EPYC), summing to 5.0 min.", "r²SCAN single point, 9 runs: from 12 s (28 atoms, 6×6×6 k-mesh) to 52 s (56 atoms, 32 k-points, spin-polarised, light settings) on 16 vCPUs (AMD EPYC), summing to 4.8 min.", "r²SCAN relaxation, 3 runs (28 atoms): from 17 s (5×5×5 k-mesh, 6 steps) to 31 s (4×4×4 k-mesh, spin-polarised, 7 steps) on 16 vCPUs (AMD EPYC), summing to 76 s.", "r²SCAN single point with band energies (28 atoms, 5×5×5 k-mesh, bands at 29 k-points): 13 s on 16 vCPUs (AMD EPYC).", "r²SCAN single point with density of states (28 atoms, 4×4×4 k-mesh, 8×8×8 k-mesh for the density of states): 15 s on 16 vCPUs (AMD EPYC).", "r²SCAN+SOC single point with density of states (28 atoms, 4×4×4 k-mesh, 8×8×8 k-mesh for the density of states): 38 s on 16 vCPUs (AMD EPYC).", "Together these used 2.2 vCPU-hours."]}}